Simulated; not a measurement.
{"formula": "Fe3SnGe2", "space_group": "P6/mmm", "property": "plasma frequency and Fermi velocity", "method": {"name": "r²SCAN", "program": "The DFT code and BoltzTraP2 26.3.1", "known_error": "In our tests on 28 metals, its plasma frequencies missed the measured ones by 13% in the median and were mostly too high, most of all in the magnets Fe and FeSn, at 1.7 and 2.6 times the measured."}, "notes": ["BoltzTraP2 interpolated the bands from 105 irreducible k-points. The sums over the Fermi surface are at 300 K, without spin–orbit coupling. The plasma frequency is Drude's, unscreened. All electrons are taken to have one mean free path λ, which isn't calculated. Correlations that make electrons heavier are left out.", "These are the figures of the magnetic order that is given, and can change much with that order.", "The remaining notes are on the crystal's structure and ground state.", "r²SCAN puts the magnetic metals Cr, Fe and Co too low in energy beside many of their compounds, so one that has been made can seem unstable, most of all where that element is among its competing phases. r²SCAN puts grey tin, the reference for Sn, about 0.1 eV per atom too far below white tin, the metal (against the real difference in Mehl et al., arXiv:2010.07168). So a metal's formation energy can be about 0.1 eV too high for each Sn atom, as our fit to measured intermetallics also finds, with a wide scatter. That changes its energy above the hull only where elemental Sn is a competing phase.", "r²SCAN can give a metal moments that are too large, or that the real one lacks, and can choose the wrong order."], "values": {"plasma_frequency_eV": 2.26, "rms_fermi_velocity_1e5_m_per_s": 2.91, "resistivity_times_mean_free_path_1e-16_ohm_m2": 32.7, "lowest_plasma_frequency_eV": 1.76, "highest_plasma_frequency_eV": 2.47, "resistivity_times_mean_free_path_along_best_axis_1e-16_ohm_m2": 29.3, "resistivity_times_mean_free_path_along_worst_axis_1e-16_ohm_m2": 42.6}, "structure": {"cell": {"a": 5.203, "c": 4.011}, "sites": [["Fe", "3f", 0.5, 0, 0], ["Sn", "1a", 0, 0, 0], ["Ge", "2d", "1/3", "2/3", 0.5]], "relaxed_in": "r²SCAN", "starting_structure": "a calculated one from the Open Quantum Materials Database"}, "ground_state": {"method": "r²SCAN", "program": "dft", "energy_above_hull_meV_per_atom": 95, "magnetic_order": "antiferromagnetic"}, "notes_on_the_results": {"notes": ["The plasma frequency is 2.47 eV in the ab plane and 1.76 along c, with a root mean square of 2.26.", "The resistivity times λ is 29.3 × 10⁻¹⁶ Ω m² in the ab plane and 42.6 along c, with a harmonic mean of 32.7."]}, "run_times": {"this_property": ["r²SCAN single point with band energies, 3 runs (12 atoms, 600 k-points, spin-polarised): from 8 s (bands at 48 k-points) to 25 s (bands at 320 k-points) on 16 vCPUs (AMD EPYC), summing to 52 s.", "BoltzTraP2, band interpolation and Boltzmann transport, 2 runs (12 atoms): 7 s (14 bands, 105 irreducible k-points) and 8 s (16 bands, 48 irreducible k-points) on 4 vCPUs (AMD EPYC).", "Together these used 15 vCPU-minutes."]}}